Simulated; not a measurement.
{"formula": "Ca4PdAg3", "space_group": "P4/mmm", "property": "plasma frequency and Fermi velocity", "method": {"name": "r²SCAN", "program": "The DFT code and BoltzTraP2 26.3.1", "known_error": "In our tests on 28 metals, its plasma frequencies missed the measured ones by 13% in the median and were mostly too high, most of all in the magnets Fe and FeSn, at 1.7 and 2.6 times the measured."}, "notes": ["BoltzTraP2 interpolated the bands from 4732 irreducible k-points. The sums over the Fermi surface are at 300 K, without spin–orbit coupling. The plasma frequency is Drude's, unscreened. All electrons are taken to have one mean free path λ, which isn't calculated. Correlations that make electrons heavier are left out."], "structure": {"cell": {"a": 3.639, "c": 14.572}, "sites": [["Ca", "2g", 0, 0, 0.1151], ["Ca", "2g", 0, 0, 0.3718], ["Pd", "1c", 0.5, 0.5, 0], ["Ag", "1d", 0.5, 0.5, 0.5], ["Ag", "2h", 0.5, 0.5, 0.243]], "relaxed_in": "r²SCAN", "starting_structure": "a calculated one from the Alexandria database"}, "values": {"plasma_frequency_eV": 5.51, "rms_fermi_velocity_1e5_m_per_s": 6.83, "resistivity_times_mean_free_path_1e-16_ohm_m2": 12.7, "lowest_plasma_frequency_eV": 5.4, "highest_plasma_frequency_eV": 5.57, "resistivity_times_mean_free_path_along_best_axis_1e-16_ohm_m2": 12.1, "resistivity_times_mean_free_path_along_worst_axis_1e-16_ohm_m2": 13.9}, "ground_state": {"method": "r²SCAN", "program": "dft", "energy_above_hull_meV_per_atom": 28, "magnetic_order": "none"}, "notes_on_the_results": {"notes": ["The plasma frequency is 5.57 eV in the ab plane and 5.40 along c, with a root mean square of 5.51. On their own k-mesh, these sums have 0.60 states per eV and atom at the Fermi level.", "The resistivity times λ is 12.1 × 10⁻¹⁶ Ω m² in the ab plane and 13.9 along c, with a harmonic mean of 12.7.", "The remaining notes are on the crystal's structure and ground state.", "Another structure of this formula, one from Alexandria in space group Pmm2, lies 24 meV per atom below the crystal."]}, "run_times": {"this_property": ["r²SCAN single point with band energies, 2 runs (8 atoms, 256 k-points): 25 s (bands at 56 k-points) and 25 s (bands at 112 k-points) on 4 vCPUs (Intel Xeon).", "r²SCAN single point with band energies, 13 runs (8 atoms, 256 k-points): from 8 s (bands at 320 k-points) to 42 s (bands at 855 k-points) on 16 vCPUs, summing to 3.9 min.", "BoltzTraP2, band interpolation and Boltzmann transport, 5 runs (8 atoms): from 15 s (8 bands, 56 irreducible k-points) to 39 s (9 bands, 1,710 irreducible k-points) on 4 vCPUs (AMD EPYC), summing to 1.8 min.", "BoltzTraP2, band interpolation and Boltzmann transport (8 atoms, 9 bands, 4,732 irreducible k-points): 3.0 min on 32 vCPUs (AMD EPYC).", "Together these used 2.8 vCPU-hours."]}}